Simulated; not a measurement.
{"formula": "HfCuZn11", "space_group": "C2/m", "property": "optical response and colour of a metal", "method": {"name": "r²SCAN", "program": "dft", "known_error": "In our tests on 21 metals, its reflectance near 633 nm missed the measured one by 4 percentage points in the median, but by 19 to 28 in copper, TiN and AuAl₂, and in an earlier test by 38 in VN."}, "notes": ["The spectrum is that of independent particles, without local fields or spin–orbit coupling. The free electrons' damping isn't calculated, but taken as 0.1 eV. The transitions between bands are smeared by 0.1 eV, and their lifetimes, which would smooth peaks and dips, are left out.", "A reflectance is a flat surface's at normal incidence, and the colour is that of its mirror reflection in daylight. They and ε are means over polarisations. The film is free-standing and has that mean ε, and the sunlight is AM1.5G. The sphere is far smaller than the wavelength, and a value for a range is a mean over photon energy. The dip is the lowest clear local minimum from 390 to 750 nm, and its place is only rough.", "The lowest plasmon is taken as the first energy at which ε₁ rises through zero with an ε₂ under 2, or under 5 if that zero is sharp. The strongest peak of energy loss can lie far higher. Over 8 eV ε₁ often grazes zero, so the plasmon can be many eV wide, and another zero could have counted. Its energy hasn't been tested against measurement."], "structure": {"cell": {"a": 5.024, "b": 12.143, "c": 6.555, "beta": 112.38}, "sites": [["Hf", "2a", 0, 0, 0], ["Cu", "2d", 0, 0.5, 0.5], ["Zn", "2c", 0, 0, 0.5], ["Zn", "4e", 0.25, 0.25, 0], ["Zn", "8j", 0.1033, 0.3948, 0.2138], ["Zn", "8j", 0.1848, 0.1731, 0.3535]], "relaxed_in": "r²SCAN", "starting_structure": "a calculated one from the Alexandria database"}, "values": {"unscreened_plasma_energy_of_free_electrons_eV": 5.34, "least_unscreened_plasma_energy_over_polarisations_eV": 4.57, "polarisation_of_plasmon_and_onset": "in the direction in which the crystal conducts best", "lowest_plasmon_eV": 12.95, "interband_onset_eV": null, "reflectance_percent": {"450 nm": 60, "550 nm": 56, "633 nm": 57, "650 nm": 57}, "permittivity_at_633_nm": {"ε1": 0.16, "ε2": 24}, "dip_in_reflectance": {"wavelength_nm": 520, "reflectance_percent": 56}, "interband_ε2": {"0.5 eV": 74, "0.75 eV": 56, "1 eV": 44, "1.25 eV": 30, "1.5 eV": 24, "2 eV": 24, "3 eV": 24, "5 eV": 5.8}, "colour_CIELAB": {"L*": 80, "a*": 1, "b*": -3, "C*": 3}, "sunlight_absorbed_by_an_opaque_piece_percent": 36, "daylight_through_a_10_nm_film_percent": 18, "width_of_hyperbolic_range_eV": 0.0, "absorption_of_a_small_sphere_in_water_um2_per_um3": {"400 to 700 nm": 10, "700 to 1350 nm": 4.6}, "mean_interband_ε2_from_800_to_2500_nm": 43}, "ground_state": {"method": "r²SCAN", "program": "dft", "energy_above_hull_meV_per_atom": 3, "magnetic_order": "none"}, "notes_on_the_results": {"notes": ["The free electrons' plasma energy is 5.34 eV (6.6 along a, 4.6 perpendicular to the ab plane and 4.6 along b). The plasmon is given for light polarised in the direction in which the crystal conducts best. That polarisation's ε₁ first rises through zero at 2.89 eV, but with an ε₂ of 18 that is too damped to count as a plasmon. The lowest zero that is sharp, or has little loss, is the plasmon at 12.95 eV.", "For light polarised in the direction in which the crystal conducts best, the ε₂ of the transitions between bands is already over 1 at 0.3 eV, the lowest energy that is looked at, so no onset is given. A clear window, in which it stays under 1 just above the plasmon, is looked for only where the plasmon lies under 5 eV.", "At 633 nm, by axis, ε is −5.4 + 24i along a, 2.7 + 24i perpendicular to the ab plane and 3.2 + 24i along b. Depending on the polarisation, the reflectance runs from 55 to 61%, a contrast of 6 points.", "The absorption of a small sphere of it in water has no strong, clear peak between 0.5 and 5 eV, but rises to 54 μm² per μm³ by 5 eV. The sphere's plasmon needs ε₁ near −3.5 and a small ε₂.", "From 1.55 eV to 2.67 eV, ε₁ is negative for one polarisation and positive for another, and that is the widest of several such stretches. But to count as hyperbolic it has to be larger in size than ε₂ in both, and no such range is 0.05 eV wide. Within that stretch it comes nearest at 2.24 eV, where ε is −5.9 + 20i at 4° from a and 6.9 + 26i along b."]}, "run_times": {"this_property": ["r²SCAN single point with independent-particle optics (13 atoms, 375 k-points, 154 bands, k·p interpolation between the k-points): 73 s on 16 vCPUs (AMD EPYC)."]}}